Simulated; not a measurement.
{"formula": "KAlF4", "space_group": "P2_1/m", "property": "Seebeck coefficient against doping and temperature", "of": {"carriers": "holes"}, "method": {"name": "Boltzmann equation at a constant relaxation time, on HSE06's bands with spin–orbit coupling, as our own script fitted them to its levels and r²SCAN's", "program": "The DFT code and BoltzTraP2 26.3.1", "known_error": "In our only tests with gaps over 1 eV in r²SCAN, on three oxides and TiCoSb, whose gaps reach 2.2 eV, it fell short of all 14 measured coefficients, typically by a third."}, "notes": ["BoltzTraP2 interpolated the bands from 126 k-points that symmetry leaves distinct, and misses further points near the edges by about 1 meV.", "Each mass is that of one parabolic band with as many holes and the same conductivity or Seebeck coefficient.", "While one sign of carrier conducts, the coefficient depends on how the relaxation time changes with energy, and not on its length. The second set of values has scattering in proportion to the density of states, which in doped crystals missed measurements by more, nearly always falling short, and sometimes had the wrong sign.", "Doping only moves the Fermi level in the static crystal's bands, which is crude at 10²¹ per cm³. Phonon drag and polarons are left out, and whether the crystal can be so doped or so heated isn't calculated.", "The remaining notes are on the crystal's structure and ground state.", "The gap of a halide in r²SCAN is typically 25 to 35% too narrow, by our tests."], "caution": "Some of these results are doubtful; see the notes after them.", "structure": {"cell": {"a": 6.411, "b": 7.239, "c": 7.344, "beta": 106.63}, "sites": [["K", "2e", 0.4458, 0.25, 0.3619], ["K", "2e", 0.4629, 0.25, 0.8643], ["Al", "2a", 0, 0, 0], ["Al", "2c", 0, 0, 0.5], ["F", "2e", 0.9471, 0.25, 0.9624], ["F", "2e", 0.9549, 0.25, 0.5138], ["F", "4f", 0.0052, 0.0266, 0.2513], ["F", "4f", 0.2841, 0.0333, 0.5768], ["F", "4f", 0.2822, 0.039, 0.064]], "relaxed_in": "r²SCAN", "starting_structure": "a measured one from the Crystallography Open Database"}, "values": {"net_doping_per_cm3": [1e+18, 1e+19, 1e+20, 1e+21], "seebeck_coefficient_microvolt_per_K": {"300 K": [804, 606, 407, 209], "600 K": [840, 641, 443, 242], "900 K": [867, 669, 470, 271]}, "seebeck_coefficient_with_scattering_by_density_of_states_microvolt_per_K": {"300 K": [798, 600, 402, 213], "600 K": [839, 641, 442, 242], "900 K": [858, 659, 461, 260]}, "seebeck_coefficient_by_axis_microvolt_per_K": {"best conducting": {"300 K": [807, 609, 410, 212], "600 K": [834, 635, 436, 234], "900 K": [851, 652, 454, 253]}, "second": {"300 K": [809, 611, 412, 214], "600 K": [849, 651, 452, 252], "900 K": [1005, 807, 609, 412]}, "third": {"300 K": [738, 540, 342, 145], "600 K": [934, 737, 540, 358], "900 K": [877, 679, 480, 281]}}, "conductivity_over_relaxation_time_1e18_per_ohm_m_s": {"300 K": [0.0037, 0.037, 0.37, 3.6], "600 K": [0.003, 0.03, 0.3, 2.9], "900 K": [0.0023, 0.023, 0.23, 2.3]}, "conductivity_over_relaxation_time_by_axis_1e18_per_ohm_m_s": {"best conducting": {"300 K": [0.0098, 0.098, 0.98, 9.7], "600 K": [0.0079, 0.079, 0.78, 7.6], "900 K": [0.0059, 0.059, 0.58, 5.6]}, "second": {"300 K": [0.00074, 0.0074, 0.074, 0.73], "600 K": [0.00063, 0.0063, 0.063, 0.61], "900 K": [0.00065, 0.0065, 0.065, 0.67]}, "third": {"300 K": [0.00056, 0.0056, 0.054, 0.43], "600 K": [0.00045, 0.0045, 0.045, 0.45], "900 K": [0.00052, 0.0052, 0.052, 0.5]}}, "fermi_level_below_the_valence_band_top_eV": {"300 K": [-0.19, -0.13, -0.07, 0.0], "600 K": [-0.42, -0.3, -0.18, -0.05], "900 K": [-0.66, -0.48, -0.31, -0.12]}, "conductivity_mass_in_electron_masses": {"300 K": [7.6, 7.6, 7.6, 7.8], "600 K": [9.5, 9.5, 9.5, 9.8], "900 K": [12, 12, 12, 12]}, "seebeck_mass_in_electron_masses": {"300 K": [11, 11, 11, 10], "600 K": [7.3, 7.3, 7.3, 6.8], "900 K": [6.0, 6.0, 6.0, 5.8]}, "highest_power_factor_over_relaxation_time_1e10_W_per_m_K2_s": {"300 K": 16, "600 K": 17, "900 K": 17}, "doping_at_that_power_factor_per_cm3": {"300 K": 1e+21, "600 K": 1e+21, "900 K": 1e+21}, "seebeck_coefficient_at_that_power_factor_microvolt_per_K": {"300 K": 209, "600 K": 242, "900 K": 271}, "gap_of_these_bands_eV": 9.42}, "ground_state": {"method": "r²SCAN", "program": "dft", "energy_above_hull_meV_per_atom": 0, "magnetic_order": "none"}, "notes_on_the_results": {"notes": ["The holes are so heavy that they may hop rather than move in bands, which the calculation assumes.", "The bands are r²SCAN's, corrected by a fit to HSE06's own levels at 36 k-points. Near the edges the fit misses a point that is left out of it by about 1 meV, on average.", "The bands have a gap of 9.42 eV, against a gap of 8.02 eV in r²SCAN with spin–orbit coupling.", "Within 0.3 eV of their top, the valence bands have maxima at Γ (one valley), at the zone-boundary point k = (0, 0.5, 0) (one valley, 0.04 eV lower), at a point near k = (0.23, 0, 0.03) (2 valleys, 0.17 eV lower), at a point near k = (0.27, 0.22, 0.02) (one valley, 0.23 eV lower) and further off at other points. Here k is in the reciprocal axes of the conventional cell. Valleys with a barrier of under 15 meV between them count as one.", "The values without an axis are for grains of all orientations side by side. In so low a symmetry the axes are the conductivity's principal ones, which are found anew at each doping and temperature. It can conduct under 5% as well along the third as it does at best, so the coefficient there is of little use.", "The highest power factor is sought among the dopings of 10¹⁷ to 10²¹ per cm³ that give the coefficient the carriers' own sign, and leave the Fermi level within 0.5 eV of the gap. At 300, 600 and 900 K it is still rising at one of those limits."]}, "run_times": {"this_property": ["r²SCAN+SOC single point with band energies, 4 runs (24 atoms, 30 k-points): from 8 s (bands at 6 k-points) to 2.2 min (bands at 74 k-points) on 16 vCPUs, summing to 4.3 min.", "Gaussian-process model of a hybrid's correction to the bands, 3 runs: 2 s each on 4 vCPUs (AMD EPYC), summing to 6 s.", "HSE06+SOC single point with band energies, 2 runs (24 atoms, 12 k-points, light settings): 2.4 min (bands at 12 k-points) and 2.5 min (bands at 18 k-points) on 32 vCPUs (Intel Xeon).", "BoltzTraP2, band interpolation and Boltzmann transport (24 atoms, 23 bands, 126 irreducible k-points): 8 s on 4 vCPUs (AMD EPYC).", "BoltzTraP2, band interpolation and search for valleys (24 atoms, 23 bands, 126 irreducible k-points): 4 s on 4 vCPUs (AMD EPYC).", "Together these used 3.8 vCPU-hours."]}}